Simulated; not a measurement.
{"formula": "Al2O3", "space_group": "R-3c", "property": "a dopant's or impurity's charge states, levels and formation energy", "of": {"defect": "As on O's site"}, "series": ["Guests on O's site in Al2O3 (R-3c)", "As on O's site in different crystals"], "results": {"r²SCAN": {"method": {"name": "r²SCAN supercell at one k-point, searched from several starting structures in PBEsol, with more supplied afterwards, corrected for its size, and set against HSE06's band edges, with the energies of the states that are stable or nearly so from a larger supercell of 190 atoms", "program": "VASP 6.6.1 for the supercells and the alignment of the band edges, and our DFT code for the host's permittivities, gap in HSE06 and competing phases, with our own scripts for the search, the relaxations and the size correction", "known_error": "As it's run here, 23 levels of single acceptors were 0.20 eV from measured ones on average, or 48% of their mean depth, and mostly too deep. It gave no value for 1 more, which may be the harder ones. The tests of the method as it's run here weren't blind: the calculation, and our rules for which values count, were refined after results on those cases had been seen, though nothing was fitted to them. With earlier builds and no larger supercell, a blind test missed our pass mark on 15 acceptors, whose depths were 0.20 eV from measured ones on average (75% of the mean depth), and mostly too large. Formation energies were checked only for 8 interstitial 3d metals in Si, and were 0.43 eV (16%) from measured ones on average, and mostly too low.", "formation_energies": "They are VASP's, all lowered by 0.16 eV, which is our DFT code's difference from it on single points at a charge of 0, each with its own elements. That is because VASP's PAW files here are lighter. At a charge of +5 the shifted energy still lies about 0.12 eV above our DFT code's."}, "values": {"host_band_gap_in_HSE06_eV": 8.11, "stable_charges": [5, 4, 3, 1, 0, -1], "further_charges_may_be_stable": true, "transition_levels": [{"charges": "+5/+4", "above_valence_band_eV": 2.28, "below_conduction_band_eV": 5.83}, {"charges": "+4/+3", "above_valence_band_eV": 3.1, "below_conduction_band_eV": 5.01}, {"charges": "+3/+1", "above_valence_band_eV": 3.5, "below_conduction_band_eV": 4.61}, {"charges": "+1/0", "above_valence_band_eV": 3.78, "below_conduction_band_eV": 4.33}, {"charges": "0/-1", "above_valence_band_eV": 4.83, "below_conduction_band_eV": 3.28}], "formation_energy_with_fermi_level_at_valence_band_top_eV": {"+6": -7.25, "+5": -8.2, "+4": -5.91, "+3": -2.81, "+2": 1.02, "+1": 4.18, "0": 7.96, "-1": 12.79}, "formation_energy_with_fermi_level_in_mid_gap_eV": 7.96, "growth_for_these_energies": {"favours_the_defect": "most", "chemical_potentials_from_elements_at_0_K_eV": {"As": 0.0, "O": -4.68}, "in_equilibrium_with": ["elemental As", "solid AlAs from the Materials Project"]}, "unpaired_electrons": {"+5": 0, "+4": 1, "+3": 0, "+1": 0, "0": 1, "-1": 0}, "capture_of_a_carrier": {"charge_before": -1, "captures": "hole", "zero_phonon_line_eV": 4.83, "relaxation_energy_eV": 1.16, "mean_phonon_energy_meV": 85, "huang_rhys_factor": 13.7, "classical_barrier_to_nonradiative_capture_eV": 2.88, "emission_peak_if_radiative_eV": 3.66, "emission_width_at_300_K_eV": 0.77}}, "bader_charges": {"method": "Bader's partition of r²SCAN's density in our DFT code, on VASP's structures and spins, in units of e. They are usually much smaller than formal charges.", "by_the_cell's_charge": {"+5": {"guest": 1.69, "atom_that_it_replaces": -1.73, "nearest_neighbours": [{"element": "O", "count": 2, "mean_charge": -1.4, "in_the_perfect_crystal": -1.73}]}, "+4": {"guest": 1.09, "atom_that_it_replaces": -1.73, "nearest_neighbours": [{"element": "O", "count": 2, "mean_charge": -1.44, "in_the_perfect_crystal": -1.73}]}, "+3": {"guest": 0.44, "atom_that_it_replaces": -1.73, "nearest_neighbours": [{"element": "O", "count": 2, "mean_charge": -1.48, "in_the_perfect_crystal": -1.73}]}, "+1": {"guest": -0.96, "atom_that_it_replaces": -1.73, "nearest_neighbours": [{"element": "Al", "count": 3, "mean_charge": 2.55, "in_the_perfect_crystal": 2.6}, {"element": "O", "count": 1, "mean_charge": -1.52, "in_the_perfect_crystal": -1.73}]}, "0": {"guest": -1.59, "atom_that_it_replaces": -1.73, "nearest_neighbours": [{"element": "Al", "count": 4, "mean_charge": 2.55, "in_the_perfect_crystal": 2.6}]}, "−1": {"guest": -2.23, "atom_that_it_replaces": -1.73, "nearest_neighbours": [{"element": "Al", "count": 4, "mean_charge": 2.54, "in_the_perfect_crystal": 2.6}]}}}, "second_code": {"method": "Our DFT code repeated the stable states in r²SCAN as single points on VASP's structures and spins, with its own PAW files and its own energies of the elements. It then searched each for a lower electronic state, with the spin free and the atoms held. The structures, the band edges, any change in a larger supercell and any hydrogen-like estimate are taken from the first calculation, so those aren't checked.", "levels_above_valence_band": {"(+5/+4)": {"VASP_eV": 2.28, "dft_eV": 2.32, "difference_as_percent_of_the_gap": 0.5}, "(+4/+3)": {"VASP_eV": 3.1, "dft_eV": 3.12, "difference_as_percent_of_the_gap": 0.2}, "(+3/+1)": {"VASP_eV": 3.5, "dft_eV": 3.52, "difference_as_percent_of_the_gap": 0.3}, "(+1/0)": {"VASP_eV": 3.78, "dft_eV": 3.8, "difference_as_percent_of_the_gap": 0.2}, "(0/−1)": {"VASP_eV": 4.83, "dft_eV": 4.79, "difference_as_percent_of_the_gap": -0.5}}, "formation_energy_from_the_elements_in_mid_gap": {"VASP_eV": 12.81, "dft_eV": 12.64, "difference_as_percent": -1.3}, "search_by_charge": {"+5": "It found no state more than 0.05 eV lower.", "+4": "It found no state more than 0.05 eV lower.", "+3": "It found no state more than 0.05 eV lower.", "+1": "It found no state more than 0.05 eV lower.", "0": "It found no state more than 0.05 eV lower.", "−1": "It found no state more than 0.05 eV lower."}}, "g0w0": {"method": "Our DFT code ran G₀W₀ from r²SCAN, without spin–orbit coupling, on the host's own cell, with a k-mesh of 3×3×3, and on the defect's closed shells, with the supercell's 80 sites and one k-point. A closed shell's quasiparticle gives the level with the atoms held, and our own code corrects that for the cell's size, taking its charge as a point. VASP's energy of the relaxation that follows is added where an electron leaves, and subtracted where one arrives. A level that takes several electrons at once is the mean of its steps. These levels weren't converged in the cell's size or checked against measurements, and a d or f level can depend strongly on the functional from which G₀W₀ starts.", "host's_gap_eV": 9.68, "levels": {"(+5/+4)": {"r²SCAN's_level_as_percent_of_HSE06's_gap": 28, "G₀W₀'s_level_above_its_valence_band_eV": 2.85, "as_percent_of_its_gap": 29, "steps": [{"from_charge": 5, "to_charge": 4, "G₀W₀'s_level_with_the_atoms_held_eV": 4.2, "r²SCAN's_relaxation_energy_eV": 1.25, "change_in_a_larger_supercell_eV": -0.1}]}, "(+4/+3)": {"r²SCAN's_level_as_percent_of_HSE06's_gap": 38, "G₀W₀'s_level_above_its_valence_band_eV": 3.59, "as_percent_of_its_gap": 37, "steps": [{"from_charge": 3, "to_charge": 4, "G₀W₀'s_level_with_the_atoms_held_eV": 2.22, "r²SCAN's_relaxation_energy_eV": 1.58, "change_in_a_larger_supercell_eV": -0.21}]}, "(+3/+1)": {"r²SCAN's_level_as_percent_of_HSE06's_gap": 43, "G₀W₀'s_level_above_its_valence_band_eV": 4.11, "as_percent_of_its_gap": 42, "steps": [{"from_charge": 3, "to_charge": 2, "G₀W₀'s_level_with_the_atoms_held_eV": 7.22, "r²SCAN's_relaxation_energy_eV": 2.67, "change_in_a_larger_supercell_eV": 0.02}, {"from_charge": 1, "to_charge": 2, "G₀W₀'s_level_with_the_atoms_held_eV": 2.43, "r²SCAN's_relaxation_energy_eV": 1.24, "change_in_a_larger_supercell_eV": -0.03}]}, "(+1/0)": {"r²SCAN's_level_as_percent_of_HSE06's_gap": 47, "G₀W₀'s_level_above_its_valence_band_eV": 4.54, "as_percent_of_its_gap": 47, "steps": [{"from_charge": 1, "to_charge": 0, "G₀W₀'s_level_with_the_atoms_held_eV": 7.05, "r²SCAN's_relaxation_energy_eV": 2.41, "change_in_a_larger_supercell_eV": -0.1}]}, "(0/−1)": {"r²SCAN's_level_as_percent_of_HSE06's_gap": 60, "G₀W₀'s_level_above_its_valence_band_eV": 5.45, "as_percent_of_its_gap": 56, "steps": [{"from_charge": -1, "to_charge": 0, "G₀W₀'s_level_with_the_atoms_held_eV": 4.36, "r²SCAN's_relaxation_energy_eV": 1.16, "change_in_a_larger_supercell_eV": -0.07}]}}}}, "HSE06": {"method": {"name": "HSE06 supercell at one k-point, with the atoms relaxed from where r²SCAN left them after a search in PBEsol, and from the structures that were supplied afterwards, and corrected for its size, with r²SCAN's changes of energy in a larger supercell of 190 atoms", "program": "Our DFT code, after the semilocal runs in VASP 6.6.1, with our own scripts for the search, the relaxations and the size correction", "known_error": "As it's run here, 22 levels of single acceptors were 0.12 eV from measured ones on average, or 29% of their mean depth. It gave no value for 2 more, which may be the harder ones. The tests of the method as it's run here weren't blind: the calculation, and our rules for which values count, were refined after results on those cases had been seen, though nothing was fitted to them."}, "values": {"host_band_gap_eV": 8.12, "stable_charges": [5, 4, 3, 1, 0, -1], "further_charges_may_be_stable": true, "transition_levels": [{"charges": "+5/+4", "above_valence_band_eV": 2.25, "below_conduction_band_eV": 5.87}, {"charges": "+4/+3", "above_valence_band_eV": 2.98, "below_conduction_band_eV": 5.14}, {"charges": "+3/+1", "above_valence_band_eV": 3.5, "below_conduction_band_eV": 4.62}, {"charges": "+1/0", "above_valence_band_eV": 3.83, "below_conduction_band_eV": 4.29}, {"charges": "0/-1", "above_valence_band_eV": 4.62, "below_conduction_band_eV": 3.5}], "capture_of_a_carrier": {"charge_before": -1, "captures": "hole", "zero_phonon_line_eV": 4.62, "relaxation_energy_eV": 1.15, "mean_phonon_energy_meV": 85, "huang_rhys_factor": 13.6, "classical_barrier_to_nonradiative_capture_eV": 2.61, "emission_peak_if_radiative_eV": 3.47, "emission_width_at_300_K_eV": 0.77}}}, "DD-RSH-CAM": {"method": {"name": "DD-RSH-CAM supercell at one k-point, with the atoms relaxed from where r²SCAN left them after a search in PBEsol, and from the structures that were supplied afterwards, and corrected for its size, with r²SCAN's changes of energy in a larger supercell of 190 atoms", "program": "Our DFT code, after the semilocal runs in VASP 6.6.1, with our own scripts for the search, the relaxations and the size correction", "known_error": "As it's run here, 20 levels of single acceptors were 0.53 eV from measured ones on average, or 122% of their mean depth, and mostly too deep. We count that as a miss. It gave no value for 4 more, which may be the harder ones. The tests of the method as it's run here weren't blind: the calculation, and our rules for which values count, were refined after results on those cases had been seen, though nothing was fitted to them."}, "values": {"host_band_gap_eV": 9.99, "stable_charges": [7, 5, 4, 3, 1, 0, -1], "transition_levels": [{"charges": "+7/+5", "above_valence_band_eV": 0.95, "below_conduction_band_eV": 9.04}, {"charges": "+5/+4", "above_valence_band_eV": 3.42, "below_conduction_band_eV": 6.57}, {"charges": "+4/+3", "above_valence_band_eV": 4.25, "below_conduction_band_eV": 5.74}, {"charges": "+3/+1", "above_valence_band_eV": 4.82, "below_conduction_band_eV": 5.17}, {"charges": "+1/0", "above_valence_band_eV": 5.22, "below_conduction_band_eV": 4.77}, {"charges": "0/-1", "above_valence_band_eV": 5.87, "below_conduction_band_eV": 4.12}], "capture_of_a_carrier": {"charge_before": -1, "captures": "hole", "zero_phonon_line_eV": 5.87, "relaxation_energy_eV": 1.16, "mean_phonon_energy_meV": 86, "huang_rhys_factor": 13.5, "classical_barrier_to_nonradiative_capture_eV": 4.77, "emission_peak_if_radiative_eV": 4.71, "emission_width_at_300_K_eV": 0.77}}}}, "agreement": "The functionals r²SCAN, HSE06 and DD-RSH-CAM agree that this defect can turn positive (a donor level) or negative (an acceptor level), but not on its charges: in r²SCAN and HSE06 it is stable at a charge of +5, +4, +3, +1, 0 and −1; in DD-RSH-CAM at +7, +5, +4, +3, +1, 0 and −1. A level counts here however deep it is, and needn't dope the crystal. Further charges may be stable in r²SCAN and HSE06. Of the levels that can be compared, (+5/+4) differs most: r²SCAN, HSE06 and DD-RSH-CAM put it 28%, 28% and 34% of the way up their gaps, and differ by 6% of the gap. These results aren't independent: they share the structures that were supplied, the hybrids otherwise start from r²SCAN's structures and spins, or from each other's, and try no other charge, and r²SCAN takes HSE06's band edges.", "formation_energy_from_the_elements_in_mid_gap": {"about": "The guest comes from its element at 0 K, and any atom that it replaces returns to its own, so no compound limits their chemical potentials. The Fermi level is in the middle of HSE06's gap, and each method has its own lowest charge there. The elements have r²SCAN's structures and magnetic orders in each method, but for weak moments and moves worth under 0.05 eV, and any change that r²SCAN found in a larger supercell is added in each. Unless it's noted otherwise, the r²SCAN and rev-vdW-DF2 values are VASP's, shifted by our DFT code's difference from it on single points in r²SCAN. The HSE06 value comes from the same code and supercells as its levels, with no dispersion forces. The rev-vdW-DF2 value comes from single points in VASP on r²SCAN's structures and spins, at each charge within 0.5 eV of the lowest in r²SCAN. HSE06's and rev-vdW-DF2's formation energies haven't been checked against measurements.", "r²SCAN": {"program": "VASP, shifted towards our DFT code", "charge": 0, "energy_eV": 12.64}, "HSE06": {"program": "our DFT code", "charge": 0, "energy_eV": 12.33, "by_charge_with_fermi_level_at_valence_band_top_eV": {"+5": -3.72, "+4": -1.47, "+3": 1.5, "+1": 8.5, "0": 12.33, "−1": 16.95}}, "rev-vdW-DF2": {"program": "VASP, shifted towards our DFT code", "charge": 0, "energy_eV": 12.63}, "agreement": {"on_the_sign": "they agree", "spread_eV": 0.31, "spread_as_percent_of_the_mean_size": 2}}, "explaining_quantities": {"about": "These are for the first supercell, and the charges that came out stable, except those whose energy is only an estimate. Each functional relaxes from the last one's structure, and stops once it's predicted to gain under 8 meV more (16 in r²SCAN, after its first step), so distances may be a few hundredths of an Å off its own minimum, or still the last one's. One k-point can split bonds that should be equal, by as much as 6% for a soft centre in a narrow gap, and so a splitting of that size doesn't show a real distortion. A guest's move off its site may be false too. Orbitals are Kohn–Sham ones at the supercell's one k-point, which misses the band edges, and count from that functional's own valence-band top with no correction for the cell's charge, so they aren't transition levels. The nearest atoms needn't all be bonded.", "host_band_edges_on_r²SCAN's_structure_with_the_mean_potentials_aligned": {"r²SCAN": {"valence_band_top_eV": 0.0, "conduction_band_bottom_eV": 7.15}, "HSE06": {"valence_band_top_eV": -0.88, "conduction_band_bottom_eV": 7.23}}, "host_static_permittivity_in_r²SCAN_principal_values": [9.4, 9.4, 11.4], "r²SCAN": {"moments_and_shares": "within VASP's atomic spheres", "nearest_atoms_of_the_replaced_atom_Å": {"Al": [1.86, 1.86, 1.97, 1.97]}, "by_charge": {"+5": {"nearest_atoms_Å": {"O": [1.71, 1.72, 2.39, 2.57]}, "guest_off_its_site_Å": 1.14, "largest_move_of_a_host_atom_Å": 1.65, "the_cell's_moment_μB": 0, "highest_filled_orbital": {"eV": -0.12, "percent_on_the_guest": 0}, "lowest_empty_orbital": {"eV": 3.61, "percent_on_the_guest": 56}}, "+4": {"nearest_atoms_Å": {"O": [1.76, 1.76, 2.6, 2.63]}, "guest_off_its_site_Å": 1.15, "largest_move_of_a_host_atom_Å": 1.55, "the_cell's_moment_μB": 1, "moment_on_the_guest_μB": 0.4, "highest_filled_orbital": {"eV": 2.81, "percent_on_the_guest": 52}, "lowest_empty_orbital": {"eV": 4.42, "percent_on_the_guest": 56}}, "+3": {"nearest_atoms_Å": {"O": [1.79, 1.8, 2.6], "Al": [2.35]}, "guest_off_its_site_Å": 1.19, "largest_move_of_a_host_atom_Å": 1.51, "the_cell's_moment_μB": 0, "highest_filled_orbital": {"eV": 3.06, "percent_on_the_guest": 47}, "lowest_empty_orbital": {"eV": 5.83, "percent_on_the_guest": 34}}, "+1": {"nearest_atoms_Å": {"O": [2.0], "Al": [2.2, 2.25, 2.26]}, "guest_off_its_site_Å": 0.63, "largest_move_of_a_host_atom_Å": 0.93, "the_cell's_moment_μB": 0, "highest_filled_orbital": {"eV": 2.51, "percent_on_the_guest": 46}, "lowest_empty_orbital": {"eV": 4.81, "percent_on_the_guest": 47}}, "0": {"nearest_atoms_Å": {"Al": [2.13, 2.14, 2.27, 2.27]}, "guest_off_its_site_Å": 0.2, "largest_move_of_a_host_atom_Å": 0.38, "the_cell's_moment_μB": 1, "moment_on_the_guest_μB": 0.39, "highest_filled_orbital": {"eV": 2.63, "percent_on_the_guest": 54}, "lowest_empty_orbital": {"eV": 4.14, "percent_on_the_guest": 58}}, "-1": {"nearest_atoms_Å": {"Al": [2.11, 2.11, 2.19, 2.2]}, "guest_off_its_site_Å": 0.15, "largest_move_of_a_host_atom_Å": 0.34, "the_cell's_moment_μB": 0, "highest_filled_orbital": {"eV": 3.61, "percent_on_the_guest": 55}, "lowest_empty_orbital": {"eV": 8.24, "percent_on_the_guest": 1}}}}, "HSE06": {"moments_and_shares": "Hirshfeld's and Voronoi's, in our DFT code", "nearest_atoms_of_the_replaced_atom_Å": {"Al": [1.86, 1.86, 1.97, 1.97]}, "by_charge": {"+5": {"nearest_atoms_Å": {"O": [1.7, 1.7, 2.42, 2.57]}, "guest_off_its_site_Å": 1.16, "largest_move_of_a_host_atom_Å": 1.66, "the_cell's_moment_μB": 0, "highest_filled_orbital": {"eV": -0.14, "percent_on_the_guest": 0}, "lowest_empty_orbital": {"eV": 4.83, "percent_on_the_guest": 50}}, "+4": {"nearest_atoms_Å": {"O": [1.75, 1.75, 2.61, 2.64]}, "guest_off_its_site_Å": 1.17, "largest_move_of_a_host_atom_Å": 1.55, "the_cell's_moment_μB": 1, "moment_on_the_guest_μB": 0.53, "highest_filled_orbital": {"eV": 3.19, "percent_on_the_guest": 49}, "lowest_empty_orbital": {"eV": 5.54, "percent_on_the_guest": 49}}, "+3": {"nearest_atoms_Å": {"O": [1.79, 1.79, 2.61], "Al": [2.34]}, "guest_off_its_site_Å": 1.17, "largest_move_of_a_host_atom_Å": 1.51, "the_cell's_moment_μB": 0, "highest_filled_orbital": {"eV": 3.29, "percent_on_the_guest": 42}, "lowest_empty_orbital": {"eV": 6.92, "percent_on_the_guest": 29}}, "+1": {"nearest_atoms_Å": {"O": [1.96], "Al": [2.2, 2.26, 2.27]}, "guest_off_its_site_Å": 0.66, "largest_move_of_a_host_atom_Å": 0.94, "the_cell's_moment_μB": 0, "highest_filled_orbital": {"eV": 2.77, "percent_on_the_guest": 42}, "lowest_empty_orbital": {"eV": 6.14, "percent_on_the_guest": 39}}, "0": {"nearest_atoms_Å": {"Al": [2.14, 2.15, 2.27, 2.28]}, "guest_off_its_site_Å": 0.21, "largest_move_of_a_host_atom_Å": 0.39, "the_cell's_moment_μB": 1, "moment_on_the_guest_μB": 0.53, "highest_filled_orbital": {"eV": 2.94, "percent_on_the_guest": 50}, "lowest_empty_orbital": {"eV": 5.19, "percent_on_the_guest": 51}}, "-1": {"nearest_atoms_Å": {"Al": [2.12, 2.13, 2.21, 2.21]}, "guest_off_its_site_Å": 0.16, "largest_move_of_a_host_atom_Å": 0.35, "the_cell's_moment_μB": 0, "highest_filled_orbital": {"eV": 3.89, "percent_on_the_guest": 50}, "lowest_empty_orbital": {"eV": 9.22, "percent_on_the_guest": 1}}}}, "DD-RSH-CAM": {"moments_and_shares": "Hirshfeld's and Voronoi's, in our DFT code", "nearest_atoms_of_the_replaced_atom_Å": {"Al": [1.86, 1.86, 1.97, 1.97]}, "by_charge": {"+7": {"nearest_atoms_Å": {"O": [1.73, 1.74, 1.77, 1.77, 1.81]}, "guest_off_its_site_Å": 2.19, "largest_move_of_a_host_atom_Å": 2.89, "the_cell's_moment_μB": 0, "highest_filled_orbital": {"eV": -0.26, "percent_on_the_guest": 0}, "lowest_empty_orbital": {"eV": 6.08, "percent_on_the_guest": 36}}, "+5": {"nearest_atoms_Å": {"O": [1.69, 1.69, 2.45, 2.6]}, "guest_off_its_site_Å": 1.19, "largest_move_of_a_host_atom_Å": 1.67, "the_cell's_moment_μB": 0, "highest_filled_orbital": {"eV": -0.15, "percent_on_the_guest": 10}, "lowest_empty_orbital": {"eV": 6.73, "percent_on_the_guest": 52}}, "+4": {"nearest_atoms_Å": {"O": [1.73, 1.73, 2.64, 2.66]}, "guest_off_its_site_Å": 1.2, "largest_move_of_a_host_atom_Å": 1.56, "the_cell's_moment_μB": 1, "moment_on_the_guest_μB": 0.55, "highest_filled_orbital": {"eV": 3.57, "percent_on_the_guest": 51}, "lowest_empty_orbital": {"eV": 7.6, "percent_on_the_guest": 50}}, "+3": {"nearest_atoms_Å": {"O": [1.78, 1.79, 2.68], "Al": [2.33]}, "guest_off_its_site_Å": 1.17, "largest_move_of_a_host_atom_Å": 1.54, "the_cell's_moment_μB": 0, "highest_filled_orbital": {"eV": 3.66, "percent_on_the_guest": 44}, "lowest_empty_orbital": {"eV": 8.9, "percent_on_the_guest": 28}}, "+1": {"nearest_atoms_Å": {"O": [1.94], "Al": [2.21, 2.27, 2.28]}, "guest_off_its_site_Å": 0.68, "largest_move_of_a_host_atom_Å": 0.97, "the_cell's_moment_μB": 0, "highest_filled_orbital": {"eV": 3.23, "percent_on_the_guest": 44}, "lowest_empty_orbital": {"eV": 8.29, "percent_on_the_guest": 39}}, "0": {"nearest_atoms_Å": {"Al": [2.15, 2.16, 2.28, 2.29]}, "guest_off_its_site_Å": 0.21, "largest_move_of_a_host_atom_Å": 0.4, "the_cell's_moment_μB": 1, "moment_on_the_guest_μB": 0.55, "highest_filled_orbital": {"eV": 3.3, "percent_on_the_guest": 52}, "lowest_empty_orbital": {"eV": 7.17, "percent_on_the_guest": 51}}, "-1": {"nearest_atoms_Å": {"Al": [2.12, 2.14, 2.22, 2.22]}, "guest_off_its_site_Å": 0.15, "largest_move_of_a_host_atom_Å": 0.37, "the_cell's_moment_μB": 0, "highest_filled_orbital": {"eV": 4.42, "percent_on_the_guest": 51}, "lowest_empty_orbital": {"eV": 11.19, "percent_on_the_guest": 1}}}}}, "structure": {"host": {"relaxed_in": "r²SCAN", "relaxed_by": "our DFT code", "cell": {"a": 4.759, "c": 12.996}, "sites": [["Al", "12c", 0, 0, 0.1481], ["O", "18e", 0.3064, 0, 0.25]], "starting_structure": "a measured one from the Crystallography Open Database"}, "defect_in_r²SCAN": {"supercell_vectors_Å": [[-4.759, -8.244, 0.0], [-9.519, 0.0, 0.0], [-4.759, -2.748, -8.664]], "the_16_nearest_atoms_from_the_guest_by_charge_Å": {"+5": [["O", -1.1, -1.3, 0.12], ["O", -1.09, 1.33, 0.13], ["O", 0.42, -1.32, -1.96], ["O", 0.6, 1.42, -2.06], ["O", 0.61, -1.33, 2.32], ["O", 0.41, 1.49, 2.31], ["Al", 2.16, 1.57, -0.86], ["Al", 2.15, -1.48, 1.12], ["Al", -0.34, 0.07, -2.85], ["Al", -0.32, -2.75, -0.76], ["O", -1.98, 0.16, -2.09], ["Al", -0.31, 2.79, 1.02], ["Al", -0.34, 0.03, 3.05], ["O", 1.31, -2.78, 0.14], ["O", -2.0, -0.08, 2.37], ["O", 1.31, 2.85, 0.12]], "+4": [["O", -1.09, -1.37, 0.17], ["O", -1.12, 1.34, 0.23], ["O", 0.43, -1.51, -2.08], ["O", 0.65, 1.44, -2.1], ["Al", -0.31, 0.02, -2.71], ["Al", 2.15, 1.52, -0.83], ["Al", 2.1, -1.47, 1.14], ["O", 0.63, -1.39, 2.39], ["O", 0.42, 1.5, 2.39], ["O", -1.98, 0.13, -2.06], ["Al", -0.31, -2.78, -0.73], ["Al", -0.31, 2.76, 1.06], ["Al", -0.32, 0.0, 3.03], ["O", -1.98, -0.12, 2.38], ["O", 1.31, 2.81, 0.15], ["O", 1.32, -2.81, 0.16]], "+3": [["O", -1.04, -1.42, 0.35], ["O", -1.12, 1.35, 0.4], ["Al", -0.26, 0.04, -2.33], ["O", 0.46, -1.59, -2.01], ["O", 0.71, 1.54, -2.01], ["Al", 2.17, 1.54, -0.7], ["Al", 2.05, -1.4, 1.22], ["O", -2.02, 0.15, -1.96], ["Al", -0.3, -2.78, -0.61], ["O", 0.63, -1.38, 2.52], ["O", 0.44, 1.53, 2.52], ["Al", -0.3, 2.76, 1.18], ["Al", -2.67, 1.37, -0.58], ["Al", -0.3, 0.02, 3.11], ["O", 1.34, -2.82, 0.28], ["O", 1.33, 2.84, 0.28]], "+1": [["O", 1.16, -0.14, -1.62], ["Al", 0.99, 1.96, -0.06], ["Al", 0.64, -1.65, 1.39], ["Al", -2.0, -0.03, -1.07], ["O", -1.15, 1.28, -1.98], ["Al", -2.01, -0.17, 1.77], ["O", -1.21, -1.63, -1.79], ["O", 2.28, -1.42, 0.5], ["O", 2.45, 1.21, 0.48], ["O", -2.64, 1.14, 0.41], ["O", 1.29, -0.26, 2.65], ["O", -1.11, 1.29, 2.44], ["O", -2.62, -1.39, 0.44], ["O", -0.32, 2.97, 0.44], ["Al", 2.93, -0.15, -0.85], ["Al", 0.45, -1.55, -2.6]], "0": [["Al", 0.93, -1.66, 0.97], ["Al", 0.93, 1.67, -0.97], ["Al", -1.77, 0.11, -1.41], ["Al", -1.78, -0.11, 1.42], ["O", 1.52, 0.17, -2.25], ["O", 1.53, -0.16, 2.26], ["O", -0.95, -1.45, -2.16], ["O", -0.95, 1.46, 2.16], ["O", -0.75, 1.44, -2.27], ["O", -0.75, -1.44, 2.27], ["O", -2.48, 1.3, -0.02], ["O", -2.48, -1.3, 0.03], ["O", 2.5, -1.32, 0.05], ["O", 2.5, 1.32, -0.05], ["O", 0.01, -2.95, 0.04], ["O", 0.0, 2.95, -0.04]], "-1": [["Al", 0.96, 1.64, -0.91], ["Al", 0.95, -1.64, 0.94], ["Al", -1.66, 0.07, -1.43], ["Al", -1.67, -0.07, 1.43], ["O", -2.43, 1.32, -0.01], ["O", -2.44, -1.32, 0.03], ["O", 1.6, 0.17, -2.28], ["O", -0.71, 1.45, -2.29], ["O", 1.6, -0.17, 2.29], ["O", -0.7, -1.45, 2.3], ["O", -0.94, -1.52, -2.24], ["O", -0.94, 1.51, 2.25], ["O", 2.56, -1.32, 0.06], ["O", 2.56, 1.32, -0.04], ["O", 0.05, 2.98, -0.03], ["O", 0.05, -2.98, 0.05]]}}}, "notes": {"on all the methods": ["Charges from +7 to −1 were calculated, in a supercell of 80 atoms whose images lie 9.5 Å apart. There, at one mean-value k-point, away from Γ, VASP relaxed 181 defect structures with PBEsol, and then, with r²SCAN, the best at each charge that the defect held. A relaxation stops, often at its first step in the second functional, once it is predicted to gain under 4 meV more in the first or 8 meV in the second (16 after its first step), and that gain is counted. One that runs out of steps may have up to 50 meV left. The size correction (after Kumagai and Oba) uses a static permittivity of 9.4 to 11.4 by axis. Of the structures in PBEsol, 80 began from random distortions, at charges of +7, +5, +4, +3, +2, +1, 0 and −1, and four of these came to no usable end. Where PBEsol left other forms near the best there, the lowest few were relaxed in r²SCAN too. Last, 20 in PBEsol began from the best structure of a nearby charge, which led to a lower state at a charge of +4 and +3. That stage, with its finds carried to nearby charges, lowered the first supercell's own state by 3.02 eV at +6, 3.11 eV at +5, 2.90 eV at +4 and 0.89 eV at +3. Since the first supercell's size can decide between close structures, one more of them, at a charge of +5, was relaxed in r²SCAN in a larger one too. No clearly lower state came of that. After all that, one more structure was supplied, since earlier runs suggested a lower state or a further stable charge. At +7 there was one that this study's own search had found and set aside, since atoms that it pushes outwards end in the far half of the first supercell. That one was relaxed in r²SCAN in the first supercell and, if it was sound there, in the larger one, which decides. That lowered r²SCAN's own state by 2.03 eV at +7. A form that had been set aside was also relaxed in PBEsol at any nearby charges that the defect held, and was supplied there only if it then seemed likely to win. At +7 one Al that has left its site ends 4.5 Å from the defect's centre in the first supercell. Such a form may be two defects that would part further in a crystal, and the size correction takes its charge as one point, so its energy is less sure than usual.", "Only the nearest neighbours are listed, so longer bonds may be left out.", "Every value leaves out spin–orbit coupling, which in r²SCAN hardly changes the host's gap.", "The host was relaxed with its symmetry kept. On a coarser k-mesh that both codes took, VASP's gap with the supercell's PAW files differs from our DFT code's in HSE06 by −0.025 eV (−0.3%), and in DD-RSH-CAM by −0.117 eV (−1.2%). The conduction-band bottom is set by our DFT code's gap, so depths below it from VASP's cells would change by as much against VASP's own.", "DD-RSH-CAM's share of exact exchange comes from the electronic permittivity in r²SCAN, and wasn't made self-consistent. Fitted to the screening in the random-phase approximation on r²SCAN's bands, its inverse range is 1.56 Å⁻¹.", "The search can still miss a lower structure. In 91 settled defects of a random sample, twelve further random starting structures at each charge that they held lowered the least energy at some Fermi level by over 0.1 eV in 11, in r²SCAN's first supercell. The median of those falls was 0.4 eV (17% of the gap), and the largest 1.9 eV. Counting unstable charges too, 27 of 424 states fell by over 0.1 eV. This record's values include no such further random structures.", "To scale any error here, 0.1 eV is 1.2% of this crystal's gap in HSE06. The tests and other runs of ours that the methods' notes cite mostly used earlier builds of the programs."], "on r²SCAN": ["Aligned by the mean electrostatic potential, HSE06's valence-band top lies 0.88 eV below r²SCAN's, and its conduction-band bottom 0.07 eV above r²SCAN's, whose gap is 7.15 eV with the supercell's settings. Unless it is said below, a deep level stays put while those edges move, so its depth changes by that edge's shift.", "With r²SCAN, VASP also relaxed the states that are stable or nearly so in a larger supercell, of 190 atoms whose images lie 12.7 Å apart, and corrected them likewise. That changed their energies by −0.09 eV at +7, +0.23 eV at +5, +0.13 eV at +4, −0.08 eV at +3, −0.07 eV at +2, −0.10 eV at +1, −0.19 eV at 0 and −0.26 eV at −1. The results include those changes, while the structures and the relaxation that follows a capture are the first cell's. Any other charge takes the change of the nearest one that was repeated. Counting from the valence-band top, the first cell alone gave (+5/+4) at 2.38 eV; (+4/+3) at 3.31 eV; (+3/+1) at 3.50 eV; (+1/0) at 3.88 eV; (0/−1) at 4.90 eV. A still larger cell might move (+5/+4), (+4/+3) and the formation energy by up to as much again, either way.", "The level (+3/+1) takes more than one electron at once (negative U), and there the charge +2 lies 0.33 eV higher.", "At a charge of −1, it has 4 Al at 2.11 to 2.20 Å, where O had 4 Al at 1.86 to 1.97 Å. At a charge of 0, with one unpaired electron and 58% of the atoms' spin on one As, it has 4 Al at 2.13 to 2.27 Å, where O had 4 Al at 1.86 to 1.97 Å. At a charge of +1, it has 1 O at 2.00 Å and 3 Al at 2.20 to 2.26 Å, where O had 4 Al at 1.86 to 1.97 Å (of which 1 Al is now 2.69 Å away), and lies 0.6 Å off the site, and one Al atom has moved 0.9 Å away from the defect's site. At a charge of +3, it has 2 O at 1.80 Å, where O had 4 Al at 1.86 to 1.97 Å (of which 4 Al are now 2.35 to 3.12 Å away), and lies 1.2 Å off the site, and 2 Al atoms have moved 1.3 to 1.5 Å away from the defect's site. At a charge of +4, with one unpaired electron and 58% of the atoms' spin on one As, it has 2 O at 1.76 Å, where O had 4 Al at 1.86 to 1.97 Å (of which 4 Al are now 2.73 to 3.05 Å away), and lies 1.2 Å off the site, and 2 Al atoms have moved 1.5 Å away from the defect's site.", "At a charge of −1 the defect can capture a hole from the valence-band top, which frees 4.83 eV. The atoms then move, by 1.2 amu^½ Å in mass-weighted distance, and give 1.16 eV to phonons, so the emission peaks at 3.66 eV. Of that relaxation, 0.49 eV is the correction for the cell's size, mostly for the ions' polarisation beyond it. The motion and its forces are only those within the cell. By the forces that set off that motion, the phonons' mean energy is 85 meV, and so the Huang–Rhys factor is 14. That makes the band 0.74 eV wide at half its height in the cold, and 0.77 eV at 300 K. The two states' parabolas cross 2.9 eV up, which is the classical barrier to capture without light. Any error in HSE06's gap passes into these energies. Stiff modes rule the phonons' mean energy, so the Huang–Rhys factor is a lower bound. The hole is taken from its band's edge, though by this method it first traps itself in this crystal, by 0.80 eV, which would lower the zero-phonon line by as much. In our tests of an earlier version of this method in GaN, emission peaks were 0.15 to 0.9 eV too low, or 4 to 26% of its gap.", "At a charge of +5 the correction for the cell's size is 4.8 eV. It takes the charge as a point, and hasn't been tested here at so high a charge, so what rests on that state is less sure than usual.", "With the Fermi level at the valence-band top, the formation energy is −6.90 eV at a charge of +7. By these runs that charge is never stable, and in a larger cell the defect may not keep it.", "O₂ is taken as no richer than at 1000 K and 1 bar, and all else is at 0 K. With the Fermi level less than 1.64 eV above the valence-band top its energy is below zero, so it would form until it had pushed the Fermi level back.", "The size correction reaches 7.3 eV in the first supercell, so the energy at a charge of +6, +5, +4 and +3 is less sure. Its structure at a charge of +5 isn't described here, and may differ by bonds that are broken or made. HSE06 often makes so wide a gap too narrow, by a few tenths of an eV or, in the widest, by over 2 eV, so levels may lie further from one edge or both than is given, and one just inside the true gap may be missed. The edges' error also passes into the formation energies of charged states, and of those with a shallow or localised carrier.", "The chemical potentials rest on energies at 0 K in r²SCAN, by our DFT code, of the elements, the host and any competing phases, each relaxed within its symmetry and searched for lower magnetic states in small cells. Those phases were picked from lists of known and predicted crystals by earlier calculations and learned potentials' estimates, so one may have been missed. Unmeasured cells that seem to be only the host with a little of the guest weren't counted.", "No stable state was found at +7, but the search can miss the new bonds by which this As would give up its last two electrons. So a level may be missing, and the formation energy too high."], "on HSE06": ["Our DFT code then relaxed the perfect cell and ten of the defect's structures in HSE06, on the same lattice. The perfect cell's atoms hardly moved. The valence-band top and the gap of 8.12 eV are HSE06's by our DFT code for the crystal's own cell, whose atoms were relaxed likewise, but on a k-mesh and with its symmetry kept. That widened the gap by 0.01 eV.", "At each structure's end our DFT code searched for a lower electronic state, with the net spin free. The atoms were held in that search, so it can miss a state that is lower only once they have moved. For the states that count it found none more than 0.03 eV lower.", "Last, this hybrid relaxed the defect straight from each supplied structure. At +7 that gave the state that counts, whose gain on relaxing is from there.", "With r²SCAN, VASP also relaxed the states that are stable or nearly so in a larger supercell, of 190 atoms whose images lie 12.7 Å apart, and corrected them likewise. That changed their energies by −0.09 eV at +7, +0.23 eV at +5, +0.13 eV at +4, −0.08 eV at +3, −0.07 eV at +2, −0.10 eV at +1, −0.19 eV at 0 and −0.26 eV at −1. HSE06 wasn't run in that cell, and its energies at those charges are given the same changes. A still larger cell might move a level by up to as much again, either way. Any other charge takes the change of the nearest one that was repeated.", "As the Fermi level rises through the gap, the defect's charge goes from +5 to +4, then +3, then +1, then 0, then −1. (+5/+4) lies 2.25 eV above the valence-band top and 5.87 eV below the conduction-band bottom. (+4/+3) lies 2.98 eV above the valence-band top and 5.14 eV below the conduction-band bottom. (+3/+1) lies 3.50 eV above the valence-band top and 4.62 eV below the conduction-band bottom. It takes more than one electron at once (negative U), and there the charge +2 lies 0.48 eV higher. (+1/0) lies 3.83 eV above the valence-band top and 4.29 eV below the conduction-band bottom. (0/−1) lies 4.62 eV above the valence-band top and 3.50 eV below the conduction-band bottom.", "Counting from the valence-band top, the study from r²SCAN's energies, in HSE06's gap of 8.11 eV on r²SCAN's structure, has (+5/+4) at 2.28 eV; (+4/+3) at 3.10 eV; (+3/+1) at 3.50 eV; (+1/0) at 3.78 eV; (0/−1) at 4.83 eV.", "At a charge of −1, it has 4 Al at 2.12 to 2.21 Å, where O had 4 Al at 1.86 to 1.97 Å. At a charge of 0, with one unpaired electron and 53% of the atoms' spin on one As, it has 4 Al at 2.14 to 2.28 Å, where O had 4 Al at 1.86 to 1.97 Å. At a charge of +1, it has 1 O at 1.96 Å and 3 Al at 2.20 to 2.27 Å, where O had 4 Al at 1.86 to 1.97 Å (of which 1 Al is now 2.71 Å away), and lies 0.7 Å off the site, and one Al atom has moved 0.9 Å away from the defect's site. At a charge of +3, it has 2 O at 1.79 Å, where O had 4 Al at 1.86 to 1.97 Å (of which 4 Al are now 2.34 to 3.12 Å away), and lies 1.2 Å off the site, and 2 Al atoms have moved 1.3 to 1.5 Å away from the defect's site. At a charge of +4, with one unpaired electron and 53% of the atoms' spin on one As, it has 2 O at 1.75 Å, where O had 4 Al at 1.86 to 1.97 Å (of which 4 Al are now 2.74 to 3.04 Å away), and lies 1.2 Å off the site, and 2 Al atoms have moved 1.6 Å away from the defect's site.", "The defect's own relaxation in HSE06 gained 0.13 eV at +7, 0.02 eV at +6, 0.02 eV at +5, 0.01 eV at +4, 0.03 eV at +3, 0.01 eV at +2, 0.02 eV at +1, 0.01 eV at 0 and 0.01 eV at −1.", "At a charge of −1 the defect can capture a hole from the valence-band top, which frees 4.62 eV. The atoms then move, by 1.2 amu^½ Å in mass-weighted distance, and give 1.15 eV to phonons, so the emission peaks at 3.47 eV. Of that relaxation, 0.49 eV is the correction for the cell's size, mostly for the ions' polarisation beyond it. The motion and its forces are only those within the cell. By the forces that set off that motion, the phonons' mean energy is 85 meV, and so the Huang–Rhys factor is 14. That makes the band 0.74 eV wide at half its height in the cold, and 0.77 eV at 300 K. The two states' parabolas cross 2.6 eV up, which is the classical barrier to capture without light. Any error in HSE06's gap passes into these energies. Stiff modes rule the phonons' mean energy, so the Huang–Rhys factor is a lower bound. This hybrid's light, as it's calculated here, wasn't checked against measurement.", "At a charge of +5 the correction for the cell's size is 3.5 eV. It takes the charge as a point, and hasn't been tested here at so high a charge, so what rests on that state is less sure than usual.", "HSE06 often makes so wide a gap too narrow, by a few tenths of an eV or, in the widest, by over 2 eV, so levels may lie further from one edge or both than is given, and one just inside the true gap may be missed.", "No stable state was found at +7, but the search can miss the new bonds by which this As would give up its last two electrons. So a level may be missing, and the formation energy too high."], "on DD-RSH-CAM": ["Our DFT code then relaxed the perfect cell and ten of the defect's structures in DD-RSH-CAM, on the same lattice. The perfect cell's atoms hardly moved. The valence-band top and the gap of 9.99 eV are DD-RSH-CAM's by our DFT code for the crystal's own cell, whose atoms were relaxed likewise, but on a k-mesh and with its symmetry kept. That widened the gap by 0.01 eV. DD-RSH-CAM's share of exact exchange falls from 100% at short range to 32% at long range, which is the inverse of the crystal's electronic permittivity, and is half way between at 0.3 Å.", "At each structure's end our DFT code searched for a lower electronic state, with the net spin free. The atoms were held in that search, so it can miss a state that is lower only once they have moved. For the states that count it found none more than 0.03 eV lower.", "Last, this hybrid relaxed the defect straight from each supplied structure. At +7 that gave the state that counts, whose gain on relaxing is from there.", "With r²SCAN, VASP also relaxed the states that are stable or nearly so in a larger supercell, of 190 atoms whose images lie 12.7 Å apart, and corrected them likewise. That changed their energies by −0.09 eV at +7, +0.23 eV at +5, +0.13 eV at +4, −0.08 eV at +3, −0.07 eV at +2, −0.10 eV at +1, −0.19 eV at 0 and −0.26 eV at −1. DD-RSH-CAM wasn't run in that cell, and its energies at those charges are given the same changes. A still larger cell might move a level by up to as much again, either way. Any other charge takes the change of the nearest one that was repeated.", "As the Fermi level rises through the gap, the defect's charge goes from +7 to +5, then +4, then +3, then +1, then 0, then −1. (+7/+5) lies 0.95 eV above the valence-band top and 9.04 eV below the conduction-band bottom. It takes more than one electron at once (negative U), and there the charge +6 lies 0.54 eV higher. (+5/+4) lies 3.42 eV above the valence-band top and 6.57 eV below the conduction-band bottom. (+4/+3) lies 4.25 eV above the valence-band top and 5.74 eV below the conduction-band bottom. (+3/+1) lies 4.82 eV above the valence-band top and 5.17 eV below the conduction-band bottom. It takes more than one electron at once (negative U), and there the charge +2 lies 0.53 eV higher. (+1/0) lies 5.22 eV above the valence-band top and 4.77 eV below the conduction-band bottom. (0/−1) lies 5.87 eV above the valence-band top and 4.12 eV below the conduction-band bottom.", "Counting from the valence-band top, the study from r²SCAN's energies, in HSE06's gap of 8.1 eV, has (+5/+4) at 2.28 eV; (+4/+3) at 3.10 eV; (+3/+1) at 3.50 eV; (+1/0) at 3.78 eV; (0/−1) at 4.83 eV. That puts (+5/+4) 5.83 eV, (+4/+3) 5.01 eV, (+3/+1) 4.61 eV, (+1/0) 4.33 eV and (0/−1) 3.28 eV below HSE06's conduction-band bottom.", "At a charge of −1, it has 4 Al at 2.12 to 2.22 Å, where O had 4 Al at 1.86 to 1.97 Å. At a charge of 0, with one unpaired electron and 55% of the atoms' spin on one As, it has 4 Al at 2.15 to 2.29 Å, where O had 4 Al at 1.86 to 1.97 Å. At a charge of +1, it has 1 O at 1.94 Å and 3 Al at 2.21 to 2.28 Å, where O had 4 Al at 1.86 to 1.97 Å (of which 1 Al is now 2.74 Å away), and lies 0.7 Å off the site, and one Al atom has moved 1.0 Å away from the defect's site. At a charge of +3, it has 2 O at 1.78 Å, where O had 4 Al at 1.86 to 1.97 Å (of which 4 Al are now 2.33 to 3.07 Å away), and lies 1.2 Å off the site, and 2 Al atoms have moved 1.2 to 1.5 Å away from the defect's site. At a charge of +4, with one unpaired electron and 54% of the atoms' spin on one As, it has 2 O at 1.73 Å, where O had 4 Al at 1.86 to 1.97 Å (of which 4 Al are now 2.75 to 3.05 Å away), and lies 1.2 Å off the site, and 2 Al atoms have moved 1.6 Å away from the defect's site.", "The defect's own relaxation in DD-RSH-CAM gained 0.34 eV at +7, 0.11 eV at +6, 0.08 eV at +5, 0.06 eV at +4, 0.09 eV at +3, 0.06 eV at +2, 0.07 eV at +1, 0.03 eV at 0 and 0.05 eV at −1.", "At a charge of −1 the defect can capture a hole from the valence-band top, which frees 5.87 eV. The atoms then move, by 1.3 amu^½ Å in mass-weighted distance, and give 1.16 eV to phonons, so the emission peaks at 4.71 eV. Of that relaxation, 0.50 eV is the correction for the cell's size, mostly for the ions' polarisation beyond it. The motion and its forces are only those within the cell. By the forces that set off that motion, the phonons' mean energy is 86 meV, and so the Huang–Rhys factor is 14. That makes the band 0.74 eV wide at half its height in the cold, and 0.77 eV at 300 K. The two states' parabolas cross 4.8 eV up, which is the classical barrier to capture without light. Any error in DD-RSH-CAM's gap passes into these energies. Stiff modes rule the phonons' mean energy, so the Huang–Rhys factor is a lower bound. This hybrid's light, as it's calculated here, wasn't checked against measurement.", "At a charge of +7 the correction for the cell's size is 8.3 eV. It takes the charge as a point, and hasn't been tested here at so high a charge, so what rests on that state is less sure than usual.", "In the study in r²SCAN, the last hole at a charge of +7 is bound hardly more deeply, if at all, than one that traps itself in the perfect crystal, which gains 0.80 eV with its self-interaction avoided. So it may belong or pass to the host, and that charge may not be stable. In our tests on oxides of Zn, Cd or main-group metals, DD-RSH-CAM's gap was usually wider than the measured one, in nine of them by 0.7 eV on average. So this gap may be too wide, and levels may lie nearer one edge or both than is given."]}, "run_times": ["HSE06 single point, with a search for lower states, in our DFT code (80 atoms): 145 s on 8 vCPUs (AMD EPYC).", "HSE06 relaxation, with a search for lower states, in our DFT code, 6 runs (80 atoms): 60 to 827 s each on 8 vCPUs (AMD EPYC, Intel Xeon).", "HSE06 band edges of the host in our DFT code (10 atoms): 10 s on 16 vCPUs (AMD EPYC).", "HSE06 relaxation of the host's own cell in our DFT code (10 atoms): 27 s on 8 vCPUs (Intel Xeon).", "HSE06 band edges of the host in our DFT code (10 atoms): 23 s on 8 vCPUs (AMD EPYC).", "HSE06 relaxation, with a search for lower states, in our DFT code, 5 runs (80 atoms): 14 to 30 s each on one H200.", "DD-RSH-CAM single point, with a search for lower states, in our DFT code (80 atoms): 190 s on 8 vCPUs (AMD EPYC).", "DD-RSH-CAM relaxation, with a search for lower states, in our DFT code, 6 runs (80 atoms): 142 to 1,354 s each on 8 vCPUs (AMD EPYC, Intel Xeon).", "DD-RSH-CAM band edges of the host in our DFT code (10 atoms): 16 s on 16 vCPUs (AMD EPYC).", "DD-RSH-CAM relaxation of the host's own cell in our DFT code (10 atoms): 128 s on 8 vCPUs (Intel Xeon).", "DD-RSH-CAM band edges of the host in our DFT code (10 atoms): 110 s on 8 vCPUs (Intel Xeon).", "DD-RSH-CAM relaxation, with a search for lower states, in our DFT code, 5 runs (80 atoms): 22 to 25 s each on one H200.", "HSE06 single point, with a search for lower states, in our DFT code (80 atoms): 14 s on one H200.", "DD-RSH-CAM single point, with a search for lower states, in our DFT code (80 atoms): 18 s on one H200.", "HSE06 single point of a reference in our DFT code, 2 runs (2 atoms): 10 to 57 s each on 8 vCPUs (AMD EPYC).", "r²SCAN single point, with a search for lower states, in our DFT code, 7 runs (80 atoms): 27 to 49 s each on 8 vCPUs (AMD EPYC, Intel Xeon).", "r²SCAN single point of a reference in our DFT code, 2 runs (2 atoms): 6 to 9 s each on 8 vCPUs (AMD EPYC).", "G₀W₀ of the host in our DFT code (10 atoms): 29 s on 16 vCPUs (Intel Xeon).", "G₀W₀ of a doped supercell in our DFT code, 4 runs (80 atoms): 25 to 100 s each on 16 vCPUs (AMD EPYC, Intel Xeon)."]}